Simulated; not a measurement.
{"formula": "Bi2NiMnO6", "space_group": "P2_1/c", "property": "Bader charges", "method": {"name": "r²SCAN+U (U = 2.4 eV on Ni and 1.7 eV on Mn), with Bader's analysis of the density", "program": "our DFT code", "known_error": "In our tests on over 100 crystals, our DFT code's and VASP's mean charges of an element differed by 0.01 e in the median, and by about 0.3 e at most, in perchlorates, where our DFT code's match a calculation with all the electrons."}, "notes": ["A Bader charge is not an oxidation state: in a salt it's usually smaller, and in an alloy it also counts how the atoms share the space.", "Our own script averages the atoms' charges, and gives any maximum of the density on a bond between two like atoms of a non-metal or metalloid to those atoms.", "The values leave out spin–orbit coupling.", "The remaining notes are on the crystal's structure and ground state.", "In our tests on oxides, the gap in r²SCAN with a U missed measured ones by 0.5 eV on average, and was about as often too wide as too narrow.", "r²SCAN+U can choose the wrong magnetic order, or give one to a crystal that really has none."], "structure": {"cell": {"a": 5.359, "b": 5.621, "c": 9.37, "beta": 124.76}, "sites": [["Bi", "4e", 0.2352, 0.0555, 0.7427], ["Ni", "2a", 0, 0, 0], ["Mn", "2d", 0.5, 0, 0.5], ["O", "4e", 0.1703, 0.1891, 0.4659], ["O", "4e", 0.2588, 0.7195, 0.4526], ["O", "4e", 0.3441, 0.0288, 0.2589]], "relaxed_in": "r²SCAN+U (U = 2.4 eV on Ni and 1.7 eV on Mn)", "starting_structure": "a calculated one from the Materials Project"}, "values": {"mean_charges_e": {"Bi": 1.99, "Ni": 1.35, "Mn": 1.98, "O": -1.22}, "mean_basin_volumes_Å3": {"Bi": 16.2, "Ni": 8.5, "Mn": 6.7, "O": 11.4}}, "ground_state": {"method": "r²SCAN+U", "program": "our DFT code", "energy_above_hull_meV_per_atom": 19, "magnetic_order": "ferromagnetic"}, "run_times": {"this_property": ["Our DFT code, r²SCAN+U single point with Bader charges (20 atoms, 200 k-points, spin-polarised): 63 s on 16 vCPUs (AMD EPYC)."]}}